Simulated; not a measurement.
{"formula": "Cs2Ce2SnSe6", "space_group": "C2/m", "property": "electric field gradients and quadrupole couplings", "method": {"name": "r²SCAN+rVV10", "program": "dft", "known_error": "In our tests on 74 crystals, 83 quadrupole couplings of various elements lay typically 10% from the measured ones, and within 25% four times in five, though small ones can be far off."}, "notes": ["The gradients are for atoms at rest. Vzz is the tensor's principal value of largest size. A coupling is the size of eQVzz/h, for the isotope's tabulated quadrupole moment Q (Stone, IAEA, INDC(NDS)-0833, 2021). A site's number counts its element's sites in the structure's order.", "Spin–orbit coupling is left out, which can move the gradients at and beside Ce and Sn. In our tests it moved some heavy elements' by next to nothing, and Bi's in Bi₂Se₃ by over half.", "The remaining notes are on the crystal's structure and ground state.", "r²SCAN leaves the 4f electron of trivalent Ce at the Fermi level, which can make an insulator a metal. A partly filled 4f shell has several states in r²SCAN, and a calculation can end in one that is up to 0.1 eV per atom above the lowest."], "caution": "The crystal's structure or ground state is in some doubt; see the notes after the results.", "structure": {"cell": {"a": 7.39, "b": 12.797, "c": 8.677, "beta": 105.56}, "sites": [["Cs", "4g", 0, 0.161, 0], ["Ce", "4h", 0, 0.3337, 0.5], ["Sn", "2c", 0, 0, 0.5], ["Se", "4i", 0.2876, 0, 0.3161], ["Se", "8j", 0.2304, 0.1728, 0.6831]], "relaxed_in": "r²SCAN+rVV10", "starting_structure": "a calculated one from the Alexandria database"}, "values": {"sites": {"Cs": {"Vzz_1e21_V_per_m2": -10.3, "asymmetry": 0.23, "Vzz_axis": "at 44° to its shortest bond (to Se)", "isotope": "133Cs", "quadrupole_coupling_size_MHz": 0.851, "highest_NQR_line_MHz": 0.181}, "Ce": {"Vzz_1e21_V_per_m2": null}, "Sn": {"Vzz_1e21_V_per_m2": -1.47, "asymmetry": 0.35}, "Se1": {"Vzz_1e21_V_per_m2": 9.83, "asymmetry": 0.04}, "Se2": {"Vzz_1e21_V_per_m2": 9.38, "asymmetry": 0.04}}}, "ground_state": {"method": "r²SCAN+rVV10", "program": "dft", "energy_above_hull_meV_per_atom": 75, "magnetic_order": "none"}, "notes_on_the_results": {"notes": ["In 10²¹ V/m², Vzz comes out as +6.25 (asymmetry 0.00) at Ce. That isn't given as a value, since the f shell may be partly filled, and this calculation can't be relied on for which of its orbitals are filled.", "The remaining notes are on the crystal's structure and ground state.", "In r²SCAN+rVV10, a gap as narrow as this crystal's is often half the real one, or less.", "Its Ce comes out tetravalent, with no moment, which is doubtful in a compound without N, O, F or Cl: in our tests Ce was trivalent in all 30 such compounds that had a gap and a measured structure, though most of their formulas ask for that. So the real crystal, if it exists, may have moments on Ce, and then a narrower gap or none, whatever the method's usual error."]}, "run_times": {"this_property": ["r²SCAN+rVV10 single point with electric field gradients (11 atoms, 100 k-points): 24 s on 16 vCPUs (AMD EPYC)."]}}